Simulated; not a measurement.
{"formula": "La3Ni2Cu2Si4", "space_group": "Immm", "property": "orbital make-up of the electronic states", "method": {"name": "r²SCAN, with Löwdin's projections of the states", "program": "our DFT code", "known_error": "In our tests on 61 crystals, our DFT code and VASP agreed within 0.05 eV on a centre and 1 point on a share nine times in ten, but another choice of orbitals often changes a share by 10 to 60% of itself, and typically moves a centre by 0.1 eV, or by 0.3 for an early metal's d and 0.7 for a metal's p."}, "notes": ["Our DFT code projects the states on free atoms' orbitals, made orthogonal by Löwdin's method, and our own script averages over energy, so counts and shares are approximate.", "A shell's centre is the mean energy of the middle 80% of its filled states, over all its element's atoms, and its marks are the means around their 10% and 90% points. Its count includes its share of the bonds, so a formally empty shell has one too.", "Energies are from the Fermi level, and states are counted down to −12 eV, or −17 for La 5d and Si 3p. A shell may have gaps between its marks, so its centre is a mean and needn't be a level. Weight in a distant band can pull a mark far out, and the centre too.", "Densities of states are of both spins, and are converged to about 5%, except beside narrow peaks and in dips. Those at the Fermi level are averaged over about 0.1 eV, so beside a steep edge they take in its tail.", "The rest of the states lies in shells that aren't named, such as most elements' outer s, or in no orbital, as between the atoms. Most metals' empty p shells aren't projected on, so their neighbours' counts and shares take in part of that weight.", "The d shell of La is wide enough to take in part of the neighbours' states, so its weight in the filled states and at the Fermi level can be too high.", "The f shell of La is empty in the free atom, so its count is mixed in from other states, and its weight in the filled states and at the Fermi level depends much on the projection."], "values": {"filled_shells": {"La 5d": {"electrons_per_atom": 2.3, "centre_eV": -2.44, "lower_mark_eV": -7.3, "upper_mark_eV": -0.3}, "La 4f": {"electrons_per_atom": 0.2, "centre_eV": -1.92, "lower_mark_eV": -4.9, "upper_mark_eV": -0.3}, "Ni 3d": {"electrons_per_atom": 8.9, "centre_eV": -2.07, "lower_mark_eV": -3.4, "upper_mark_eV": -0.8}, "Cu 3d": {"electrons_per_atom": 9.7, "centre_eV": -3.41, "lower_mark_eV": -4.0, "upper_mark_eV": -2.6}, "Si 3p": {"electrons_per_atom": 3.1, "centre_eV": -2.77, "lower_mark_eV": -6.1, "upper_mark_eV": -0.6}}, "states_at_the_fermi_level_per_eV_per_atom": 0.67, "mean_states_per_eV_per_atom_in_ranges_from_the_fermi_level": {"−1.5 to 0 eV": 0.71, "−0.3 to 0 eV": 0.67, "0 to 0.3 eV": 0.53, "0 to 1.5 eV": 0.41}, "shares_at_the_fermi_level_percent": {"La 5d": 42, "Ni 3d": 22, "Si 3p": 21, "Cu 3d": 3, "La 4f": 3, "the rest": 10}, "states_at_the_fermi_level_per_eV_per_atom_of_its_element": {"La 5d": 1.02, "La 4f": 0.066, "Ni 3d": 0.81, "Cu 3d": 0.12, "Si 3p": 0.38}}, "structure": {"cell": {"a": 4.151, "b": 4.237, "c": 23.679}, "sites": [["La", "2a", 0, 0, 0], ["La", "4j", 0.5, 0, 0.1527], ["Ni", "4i", 0, 0, 0.2486], ["Cu", "4j", 0.5, 0, 0.4003], ["Si", "4i", 0, 0, 0.4486], ["Si", "4j", 0.5, 0, 0.2967]], "relaxed_in": "r²SCAN", "starting_structure": "a calculated one from the Open Quantum Materials Database"}, "ground_state": {"method": "r²SCAN", "program": "our DFT code", "energy_above_hull_meV_per_atom": 3, "magnetic_order": "none"}, "notes_on_the_results": {"notes": ["Within 1.5 eV of the Fermi level the density of states, per eV and atom and averaged over about 0.1 eV, is highest (1.04) at the lower end of that range. Within 1.5 eV of the Fermi level it is lowest (0.18) at the upper end of that range."]}, "run_times": {"this_property": ["Our DFT code, r²SCAN single point with density of states (11 atoms, 9×9×9 k-mesh, 16×16×16 k-mesh for the density of states): 55 s on 16 vCPUs (AMD EPYC)."]}}